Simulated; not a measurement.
{"material": "amorphous Mg₀.₆Ti₀.₄O₁.₄ on Si", "family": "amorphous insulators on silicon, germanium and other cubic channels", "design": {"channel": "Si", "host": "Mg", "guest": "Ti", "share": 0.4, "nitrogen": 0}, "what": "one cell of amorphous Mg₀.₆Ti₀.₄O₁.₄", "formula": "Mg30Ti20O70", "method": "Quenched from the melt with the learned potential PET-MAD, which also gave the vibrations, and relaxed with its cell in r²SCAN (our DFT code). The gap with vibrations is from one snapshot, so its difference from the gap at rest is noisy. A gap is at Γ. It passes over one filled level for every 20 anions, and up to as many empty ones that are spread over fewer than ten atoms. The optical permittivity is from r²SCAN in VASP.", "check_against_measurements": {"summary": "This method failed its check, against internal photoemission from one group on 12 channels and photoemission from seven groups on silicon. Between channels, a change in the insulator's conduction edge over the channel's valence edge was 0.68 eV off (root mean square), where 0.5 was allowed and predicting no change gives 0.70. A change of insulator was 0.69 eV off for electrons, against 0.64, and 0.87 for holes, against 0.92. Without silica, both were about twice as far off as predicting no change. Against internal photoemission, the conduction edges of insulators other than silica lay 0.5 eV too low on silicon, on average, and 0.5 eV too high on germanium. Barriers for holes were 0.7 eV too high on average, and Al₂O₃'s and HfO₂'s on silicon 0.9 to 2.3 eV too high. Nine of the alloy channels weren't compared, SiGe among them. The channel's gap, which the barrier for electrons subtracts, is unchecked, as are the density, the permittivity and the bonds.", "properties": {}}, "caveats": ["By our own rule, a cell is partly crystallised if its cations' strongest Bragg peak is over half a perfect crystal's. Glassy ones have 0.15 to 0.4 of it, and some lie between.", "The hybrid's gaps of these glasses can miss those of real films by about 2 eV either way. Silica's is 9.9 eV against a measured 8.9 (Afanas'ev and Stesmans, 2000)."], "quench_ps": 13.8, "partly_crystallised": false, "density_g_cm3": 3.337, "optical_permittivity_zz": 3.737, "gap_ev": {"r2scan": 3.676, "hse06": 4.923, "dielectric_dependent_pbe0": 5.871, "dielectric_dependent_pbe0_with_vibrations": 5.652}, "cations": {"Mg": {"anions_around": 5.0, "median_bond_angstrom": 2.049}, "Ti": {"anions_around": 5.3, "median_bond_angstrom": 1.911}}, "largest_force_left_ev_angstrom": 0.056, "structure_from_learned_potential": {"lattice_angstrom": [[11.148, 0.0, 0.0], [0.0, 11.148, 0.0], [0.0, 0.0, 11.148]], "sites_fractional": [["O", 0.7441, 0.7188, 0.2332], ["O", 0.5644, 0.0457, 0.9716], ["O", 0.0354, 0.2321, 0.9796], ["O", 0.991, 0.5819, 0.8444], ["O", 0.969, 0.2267, 0.2156], ["O", 0.7748, 0.1417, 0.9154], ["O", 0.2976, 0.1223, 0.9363], ["Ti", 0.8187, 0.6491, 0.3563], ["Ti", 0.4635, 0.8262, 0.6221], ["Ti", 0.5328, 0.4829, 0.9015], ["O", 0.8325, 0.3658, 0.0242], ["O", 0.6915, 0.7955, 0.9986], ["O", 0.1815, 0.0309, 0.5948], ["O", 0.9029, 0.1357, 0.6575], ["Mg", 0.0119, 0.0283, 0.5607], ["O", 0.6155, 0.0969, 0.6745], ["Mg", 0.4082, 0.9886, 0.9222], ["Mg", 0.1881, 0.8209, 0.065], ["Ti", 0.9101, 0.5556, 0.6963], ["Ti", 0.9776, 0.8917, 0.8067], ["O", 0.7995, 0.2658, 0.4577], ["Ti", 0.1416, 0.7117, 0.2992], ["Ti", 0.4947, 0.4119, 0.2068], ["Mg", 0.2273, 0.9118, 0.7092], ["Ti", 0.7222, 0.4086, 0.4208], ["Ti", 0.3254, 0.4165, 0.7364], ["Mg", 0.7151, 0.9552, 0.9458], ["O", 0.8674, 0.6104, 0.0722], ["O", 0.61, 0.5077, 0.1242], ["Mg", 0.9948, 0.7617, 0.512], ["Mg", 0.7729, 0.835, 0.6185], ["Mg", 0.573, 0.1605, 0.2674], ["O", 0.4812, 0.6839, 0.5301], ["O", 0.11, 0.7932, 0.7619], ["Ti", 0.7816, 0.4887, 0.1164], ["Ti", 0.0872, 0.3292, 0.1404], ["Mg", 0.2903, 0.555, 0.0274], ["O", 0.4962, 0.2485, 0.119], ["O", 0.2317, 0.6365, 0.1833], ["O", 0.1181, 0.3832, 0.2972], ["Ti", 0.7664, 0.1117, 0.7472], ["O", 0.6637, 0.0501, 0.378], ["Mg", 0.0306, 0.6315, 0.0199], ["O", 0.1663, 0.4406, 0.767], ["O", 0.7185, 0.1681, 0.1506], ["Mg", 0.5534, 0.2811, 0.6827], ["O", 0.281, 0.8421, 0.2953], ["O", 0.2971, 0.8032, 0.5781], ["O", 0.3054, 0.6153, 0.7317], ["Ti", 0.4056, 0.8925, 0.2081], ["Mg", 0.3108, 0.1709, 0.2569], ["O", 0.1938, 0.677, 0.9422], ["Mg", 0.2451, 0.9243, 0.458], ["Mg", 0.3097, 0.1498, 0.5713], ["O", 0.734, 0.2807, 0.7055], ["O", 0.6146, 0.8894, 0.5577], ["O", 0.7847, 0.6636, 0.6916], ["O", 0.3602, 0.4202, 0.9062], ["Mg", 0.0404, 0.3925, 0.8824], ["O", 0.4334, 0.0477, 0.2493], ["O", 0.4808, 0.209, 0.5074], ["Mg", 0.3133, 0.6268, 0.5473], ["Mg", 0.3497, 0.2808, 0.0114], ["O", 0.0371, 0.3086, 0.5177], ["O", 0.862, 0.467, 0.5468], ["O", 0.7853, 0.9432, 0.781], ["O", 0.0801, 0.0121, 0.8525], ["Mg", 0.8758, 0.1981, 0.0589], ["Mg", 0.8529, 0.793, 0.1021], ["O", 0.9868, 0.6334, 0.3692], ["O", 0.6011, 0.4126, 0.5427], ["O", 0.6917, 0.5305, 0.8892], ["O", 0.6878, 0.5868, 0.4393], ["O", 0.207, 0.1519, 0.3941], ["Ti", 0.6191, 0.1891, 0.0178], ["O", 0.2159, 0.2302, 0.1221], ["O", 0.6077, 0.3317, 0.3233], ["Mg", 0.0569, 0.4926, 0.4592], ["O", 0.5073, 0.4738, 0.7417], ["Ti", 0.8813, 0.3026, 0.6029], ["O", 0.5549, 0.7338, 0.7421], ["O", 0.4662, 0.6245, 0.9737], ["Ti", 0.0636, 0.2228, 0.3778], ["O", 0.356, 0.4352, 0.1319], ["O", 0.365, 0.262, 0.708], ["O", 0.1261, 0.9929, 0.1049], ["Ti", 0.1435, 0.1, 0.9848], ["O", 0.3758, 0.3175, 0.3213], ["Mg", 0.602, 0.5863, 0.6235], ["O", 0.088, 0.8542, 0.3973], ["O", 0.9148, 0.3905, 0.7552], ["Mg", 0.8243, 0.1177, 0.3006], ["O", 0.3617, 0.8714, 0.0501], ["Mg", 0.7216, 0.8836, 0.3173], ["O", 0.4162, 0.9888, 0.5304], ["O", 0.3468, 0.4421, 0.5528], ["O", 0.2032, 0.5964, 0.4139], ["O", 0.8125, 0.4723, 0.282], ["O", 0.5324, 0.7936, 0.2468], ["O", 0.043, 0.6117, 0.6167], ["O", 0.5904, 0.3139, 0.9089], ["Mg", 0.5881, 0.6975, 0.0985], ["Mg", 0.0184, 0.9416, 0.2522], ["Mg", 0.7008, 0.7036, 0.8492], ["Mg", 0.2747, 0.4884, 0.2899], ["O", 0.8197, 0.7903, 0.4464], ["Mg", 0.4044, 0.7243, 0.8449], ["O", 0.8465, 0.9521, 0.2079], ["O", 0.9454, 0.8817, 0.6324], ["Ti", 0.4571, 0.3696, 0.4561], ["O", 0.4576, 0.5187, 0.334], ["O", 0.9336, 0.8191, 0.9393], ["Ti", 0.148, 0.6329, 0.7816], ["Ti", 0.568, 0.0482, 0.5205], ["Mg", 0.7638, 0.3684, 0.8587], ["O", 0.0986, 0.4601, 0.0426], ["O", 0.3852, 0.889, 0.7808], ["Mg", 0.5417, 0.6656, 0.3704], ["O", 0.0431, 0.769, 0.1636], ["O", 0.9735, 0.0837, 0.396]]}, "structure_after_r2scan": {"lattice_angstrom": [[11.4, 0.018, 0.222], [0.018, 11.136, -0.404], [0.222, -0.404, 11.018]], "sites_fractional": [["O", 0.7258, 0.7256, 0.2704], ["O", 0.5763, 0.0375, 0.9553], ["O", 0.0418, 0.2247, 0.9807], ["O", 0.9978, 0.5808, 0.8626], ["O", 0.9685, 0.2237, 0.2153], ["O", 0.7751, 0.1648, 0.8937], ["O", 0.3107, 0.1147, 0.9356], ["Ti", 0.8152, 0.6511, 0.3744], ["Ti", 0.4464, 0.8381, 0.5995], ["Ti", 0.5341, 0.4743, 0.8966], ["O", 0.8332, 0.3705, 0.0259], ["O", 0.6869, 0.7899, 0.0027], ["O", 0.1827, 0.0358, 0.5962], ["O", 0.8886, 0.137, 0.6388], ["Mg", 0.0168, 0.0322, 0.5632], ["O", 0.6023, 0.1089, 0.6512], ["Mg", 0.4191, 0.9812, 0.921], ["Mg", 0.1972, 0.8186, 0.084], ["Ti", 0.9198, 0.557, 0.7101], ["Ti", 0.9972, 0.8938, 0.8184], ["O", 0.8035, 0.2713, 0.4405], ["Ti", 0.13, 0.7068, 0.3089], ["Ti", 0.5038, 0.4122, 0.2028], ["Mg", 0.2244, 0.9221, 0.7161], ["Ti", 0.7192, 0.4039, 0.4149], ["Ti", 0.3254, 0.417, 0.7353], ["Mg", 0.7259, 0.9405, 0.9302], ["O", 0.8648, 0.6242, 0.0837], ["O", 0.6141, 0.5146, 0.1237], ["Mg", 0.9892, 0.7609, 0.5389], ["Mg", 0.7237, 0.813, 0.6352], ["Mg", 0.5808, 0.1539, 0.2562], ["O", 0.4689, 0.6832, 0.5264], ["O", 0.1221, 0.7882, 0.785], ["Ti", 0.7815, 0.4986, 0.1208], ["Ti", 0.0853, 0.3228, 0.1433], ["Mg", 0.3059, 0.5603, 0.0293], ["O", 0.5023, 0.2416, 0.1148], ["O", 0.2259, 0.6274, 0.1884], ["O", 0.1183, 0.3818, 0.3026], ["Ti", 0.7538, 0.1114, 0.7279], ["O", 0.6672, 0.0599, 0.3738], ["Mg", 0.0368, 0.6201, 0.049], ["O", 0.1691, 0.4403, 0.7748], ["O", 0.7244, 0.1547, 0.1335], ["Mg", 0.552, 0.2864, 0.6708], ["O", 0.2612, 0.8565, 0.2775], ["O", 0.287, 0.807, 0.5729], ["O", 0.3081, 0.6153, 0.7349], ["Ti", 0.4018, 0.8891, 0.2048], ["Mg", 0.3169, 0.1697, 0.2511], ["O", 0.1924, 0.668, 0.9605], ["Mg", 0.2375, 0.9228, 0.4557], ["Mg", 0.3043, 0.1518, 0.5581], ["O", 0.7269, 0.2891, 0.6931], ["O", 0.6028, 0.8846, 0.521], ["O", 0.8253, 0.6868, 0.7212], ["O", 0.3601, 0.4174, 0.9033], ["Mg", 0.0396, 0.387, 0.8856], ["O", 0.4404, 0.0451, 0.2448], ["O", 0.4708, 0.2029, 0.4787], ["Mg", 0.3038, 0.6265, 0.5498], ["Mg", 0.3603, 0.2797, 0.0078], ["O", 0.0321, 0.3128, 0.5193], ["O", 0.8558, 0.4714, 0.5618], ["O", 0.7428, 0.9536, 0.753], ["O", 0.1058, 0.0125, 0.8474], ["Mg", 0.8775, 0.2005, 0.0491], ["Mg", 0.8377, 0.8067, 0.1074], ["O", 0.9826, 0.6295, 0.3753], ["O", 0.5926, 0.4053, 0.5339], ["O", 0.6901, 0.5197, 0.8808], ["O", 0.6882, 0.5887, 0.46], ["O", 0.2116, 0.1585, 0.3925], ["Ti", 0.6258, 0.1824, 0.0059], ["O", 0.2213, 0.2319, 0.1205], ["O", 0.6122, 0.329, 0.3096], ["Mg", 0.0575, 0.4925, 0.4603], ["O", 0.5033, 0.4712, 0.7375], ["Ti", 0.8719, 0.3095, 0.6044], ["O", 0.5853, 0.726, 0.7274], ["O", 0.4694, 0.6251, 0.9641], ["Ti", 0.0678, 0.2233, 0.3786], ["O", 0.3734, 0.4411, 0.125], ["O", 0.3671, 0.2635, 0.6941], ["O", 0.1318, 0.9917, 0.1029], ["Ti", 0.1573, 0.0985, 0.9901], ["O", 0.3729, 0.3256, 0.3093], ["Mg", 0.5784, 0.5771, 0.6121], ["O", 0.0817, 0.8482, 0.4153], ["O", 0.9179, 0.3848, 0.7601], ["Mg", 0.8323, 0.1202, 0.3018], ["O", 0.3677, 0.8662, 0.0435], ["Mg", 0.7373, 0.8914, 0.3619], ["O", 0.4062, 0.9845, 0.5164], ["O", 0.3429, 0.4437, 0.5504], ["O", 0.1989, 0.5973, 0.4165], ["O", 0.8082, 0.479, 0.2839], ["O", 0.5024, 0.7731, 0.2402], ["O", 0.0489, 0.6068, 0.6253], ["O", 0.5836, 0.3098, 0.9058], ["Mg", 0.5772, 0.6947, 0.0923], ["Mg", 0.0202, 0.9375, 0.2626], ["Mg", 0.7033, 0.6876, 0.8516], ["Mg", 0.276, 0.4864, 0.2862], ["O", 0.8258, 0.7897, 0.4798], ["Mg", 0.4295, 0.7173, 0.8242], ["O", 0.8509, 0.9434, 0.2358], ["O", 0.9667, 0.899, 0.6603], ["Ti", 0.4513, 0.3683, 0.4474], ["O", 0.4692, 0.5167, 0.3393], ["O", 0.895, 0.8927, 0.9493], ["Ti", 0.153, 0.626, 0.8021], ["Ti", 0.557, 0.0524, 0.5022], ["Mg", 0.7651, 0.3573, 0.859], ["O", 0.0873, 0.4514, 0.0537], ["O", 0.3944, 0.8825, 0.7674], ["Mg", 0.5561, 0.6704, 0.3671], ["O", 0.0459, 0.7683, 0.1716], ["O", 0.9846, 0.0824, 0.3941]]}, "run_times": ["r²SCAN and HSE06 on the channel's crystal in our DFT code (8 atoms): 26 s on 16 vCPUs (Intel Xeon).", "melt, quench and vibrations of the glass with PET-MAD, 6 runs (120 atoms): 4,976 to 8,808 s each on 4 vCPUs (AMD EPYC).", "r²SCAN relaxation of the glass in our DFT code, 6 runs (120 atoms): 245 to 860 s each on 16 vCPUs (AMD EPYC, Intel Xeon).", "levels of the glass in our DFT code, once with HSE06 and twice with dielectric-dependent PBE0, 6 runs (120 atoms): 356 to 1,437 s each on 16 vCPUs (AMD EPYC, Intel Xeon).", "melt and quench of the insulator on the channel with PET-MAD, 10 runs (236 atoms): 998 to 1,651 s each on 16 vCPUs (AMD EPYC, Intel Xeon).", "r²SCAN relaxation of the stack in our DFT code, 10 runs (236 atoms): 162 to 454 s each on 16 vCPUs (Intel Xeon)."]}